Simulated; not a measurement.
{"formula": "Fe5Sn", "space_group": "P-3m1", "property": "Mössbauer parameters", "of": {"nucleus": "119Sn"}, "method": {"name": "r²SCAN", "program": "dft", "known_error": "In our tests its isomer shifts missed 27 measured ones by 0.12 mm/s on average, and its splittings were typically a quarter off, and too large for tin(II)."}, "notes": ["The parameters are for atoms at rest. Velocities are for the γ ray of 23.87 keV. The splitting has the sign of eQVzz, for the excited level's tabulated quadrupole moment Q of −132 mb (Stone, IAEA, INDC(NDS)-0833, 2021).", "The hyperfine field rests on the calculated magnetic order, leaves out its orbital and dipolar parts, and isn't given as a value. At Sb in Pd₂MnSb it was 15% too large (Phys. Rev. C 13, OSTI 7362589).", "The isomer shift is against CaSnO₃ or SnO₂, from the density at the nucleus by a straight line that is fitted to the measured shifts of 27 sites. How well it ranks similar crystals hasn't been tested.", "Spin–orbit coupling is left out, which can move the gradients at and beside Sn. In our tests it moved some heavy elements' by next to nothing, and Bi's in Bi₂Se₃ by over half.", "The gradients are those of the magnetic state, whose order, uneven filling of the orbitals or slight distortion can give a site a gradient or an asymmetry that the structure's symmetry forbids.", "The remaining notes are on the crystal's structure and ground state.", "r²SCAN puts the magnetic metals Cr, Fe and Co too low in energy beside many of their compounds, so one that has been made can seem unstable, most of all where that element is among its competing phases. r²SCAN puts grey tin, the reference for Sn, about 0.1 eV per atom too far below white tin, the metal (against the real difference in Mehl et al., arXiv:2010.07168). So a metal's formation energy can be about 0.1 eV too high for each Sn atom, as our fit to measured intermetallics also finds, with a wide scatter. That changes its energy above the hull only where elemental Sn is a competing phase.", "r²SCAN can give a metal moments that are too large, or that the real one lacks, and can choose the wrong order."], "values": {"sites": {"Sn": {"isomer_shift_mm_per_s": 1.38, "quadrupole_splitting_mm_per_s": 0.15, "Vzz_1e21_V_per_m2": -1.84, "asymmetry": 0, "Vzz_axis": "along c (towards a neighbouring Fe)", "contact_hyperfine_field_T": null}}}, "structure": {"cell": {"a": 4.176, "c": 5.222}, "sites": [["Fe", "1a", 0, 0, 0], ["Fe", "2d", "1/3", "2/3", 0.1717], ["Fe", "2d", "1/3", "2/3", 0.7068], ["Sn", "1b", 0, 0, 0.5]], "relaxed_in": "r²SCAN", "starting_structure": "a calculated one from the Alexandria database"}, "ground_state": {"method": "r²SCAN", "program": "dft", "energy_above_hull_meV_per_atom": 49, "magnetic_order": "ferromagnetic"}, "notes_on_the_results": {"notes": ["At Sn the calculation gives a contact hyperfine field of +18.6 T, counted as positive along the crystal's net spin moment.", "By Löwdin's projections, Sn's valence shell holds 1.45 s and 3.47 p electrons, of which the p orbital along the axis of Vzz holds 1.15 electrons, and the two across it 1.16 each on average. These counts move charge from anions to cations, so they compare only between sites with like neighbours, and to about 0.03 electron. In our tests an imbalance of under 0.2 electron followed the gradient poorly. In a few test crystals an s electron was worth about +3.6 mm/s of shift, and a p electron −0.4."]}, "run_times": {"this_property": ["r²SCAN single point with electric field gradients, 2 runs (6 atoms, spin-polarised): 31 s (2,250 k-points) and 60 s (6,174 k-points) on 16 vCPUs (AMD EPYC).", "r²SCAN single point (6 atoms, 1,152 k-points, spin-polarised): 51 s on 4 vCPUs (AMD EPYC).", "Together these used 28 vCPU-minutes."]}}